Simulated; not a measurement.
{"formula": "BaGd2Sc2O7", "space_group": "P4_2/mnm", "property": "refractive index and optical absorption", "method": {"name": "r²SCAN by independent particles, moved to HSE06's gap, without excitons, local fields, phonons or spin–orbit coupling", "program": "dft", "known_error": "We have no test on magnets, and in our tests on 54 other crystals with direct gaps over 1.2 eV, it missed the refractive index measured below the gap by 3% on average."}, "notes": ["In a magnet one shift for all transitions is crude, and those within an ion's own shell, which colour many such crystals, are missing. r²SCAN misplaces the f levels of Gd, so the transitions from or to them are unreliable.", "The remaining notes are on the crystal's structure and ground state.", "The gap in r²SCAN is typically 20 to 30% too narrow, by our tests.", "r²SCAN can choose the wrong magnetic order, or give one to a crystal that really has none."], "caution": "The crystal's structure or ground state is in some doubt; see the notes after the results.", "values": {"refractive_index_at_long_wavelengths": 2.01, "electronic_permittivity": 4.05, "refractive_index_at_589_nm": 2.05, "birefringence_at_long_wavelengths": 0.0, "birefringence_at_589_nm": 0.0, "abbe_number": 41, "onset_of_direct_absorption_at_1_per_μm_eV": 5.55, "onset_above_band_gap_eV": 0.3, "onset_of_direct_absorption_at_10_per_μm_eV": 6.04, "direct_absorption_at_589_nm_per_μm": 0, "efficiency_of_an_ideal_solar_cell_0.5_μm_thick_by_direct_absorption_percent": 0.0}, "structure": {"cell": {"a": 5.78, "c": 19.909}, "sites": [["Ba", "4f", 0.2387, 0.2387, 0], ["Gd", "8j", 0.2195, 0.2195, 0.1854], ["Sc", "8j", 0.2406, 0.2406, 0.3958], ["O", "4e", 0, 0, 0.0951], ["O", "4e", 0, 0, 0.3667], ["O", "4g", 0.2859, 0.7141, 0], ["O", "8h", 0, 0.5, 0.1171], ["O", "8j", 0.3207, 0.3207, 0.2876]], "relaxed_in": "r²SCAN", "starting_structure": "a calculated one from the Materials Project"}, "ground_state": {"method": "r²SCAN", "program": "dft", "energy_above_hull_meV_per_atom": 0, "magnetic_order": "antiferromagnetic", "kind_of_order_is_decided_in_this_method": false}, "notes_on_the_results": {"notes": ["Every transition is moved up by 1.18 eV, which makes the least direct gap 5.35 eV, as in HSE06. The band gap in HSE06 is 5.25 eV, and without phonons nothing is absorbed between the two.", "The transition across r²SCAN's least direct gap, at Γ, is weak: its Kane energy 2|p|²/m is 0.07 eV, as a mean over polarisations (0.10 across c and 0.00 along c). That is summed over the 2 transitions within about 0.03 eV of the lowest. The first transition at that point whose mean Kane energy is 1 eV or more lies 0.48 eV higher.", "Some polarisation reaches 1 per μm at 5.46 eV, and at 5.87 eV all of them do, a spread of 0.42 eV. By axis, it is first reached at 5.50 eV across c and 5.87 eV along c.", "Up to 12 eV, the mean ε₂, smoothed by 0.1 eV, has peaks of 5.4 at 7.8 eV and 6.4 at 9.3 eV.", "The onsets share the error of HSE06's gap. In our tests on crystals other than halides to which it gave 4 to 6 eV, HSE06 missed 14 measured band gaps by 0.4 eV on average, nearly always too narrow, and 28 edges of absorption by as much, either way.", "The remaining notes are on the crystal's structure and ground state.", "The magnetic order is undecided, since the lowest states are too close to rank with confidence.", "The gap depends on the order: in r²SCAN and on the same k-points, another state, with a net moment of 3.5 μB per formula unit, has a gap that is 0.07 eV narrower."]}, "run_times": {"this_property": ["HSE06 single point with band energies (48 atoms, 16 k-points, bands at 4 k-points, spin-polarised): 1.7 min on 32 vCPUs (AMD EPYC).", "r²SCAN single point with independent-particle optics (48 atoms, 64 k-points, 16-point k-mesh for the optics, 518 bands, k·p interpolation between the k-points, spin-polarised): 4.1 min on 16 vCPUs (AMD EPYC).", "r²SCAN single point with independent-particle optics (48 atoms, 64 k-points, 1 k-point for the optics, 238 empty bands, spin-polarised): 2.9 min on 16 vCPUs (AMD EPYC).", "Together these used 2.8 vCPU-hours."]}}